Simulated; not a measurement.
{"material": "amorphous B₀.₇Ca₀.₃O₁.₃₅ on 4H-SiC", "family": "amorphous insulators on GaN and silicon carbide", "design": {"channel": "4H-SiC", "host": "B", "guest": "Ca", "share": 0.3, "nitrogen": 0}, "what": "one cell of amorphous B₀.₇Ca₀.₃O₁.₃₅", "formula": "Ca16B38O73", "method": "Quenched from the melt with the learned potential PET-MAD, which also gave the vibrations, and relaxed with its cell in r²SCAN (our DFT code). The gap with vibrations is from one snapshot, so its difference from the gap at rest is noisy. A gap is at Γ. It passes over one filled level for every 20 anions, and up to as many empty ones that are spread over fewer than ten atoms. The optical permittivity is from r²SCAN in VASP.", "check_against_measurements": {"summary": "Barriers for holes were compared with 18 photoemission values from three groups, mostly of simple oxides on GaN. A change of insulator within one group's values was 0.63 eV off, against 1.03 eV for predicting no change, but among the metal oxides alone it was hardly better than predicting no change. Barriers for electrons failed the same check (1.6 eV off, no better than no change), and oxynitrides, the interface's own dipole and the other properties are unchecked.", "properties": {"barrier for holes": {"bar": "missed, with an error in a change of 0.63 eV, where 0.5 was allowed and predicting no change gives 1.03", "least_change_taken_as_resolved": "0.65 eV"}}, "failed": {"barrier for electrons": "an error in a change of 1.63 eV, against a bar of 0.50 and 1.60 for predicting no change"}}, "known_limit": "Against 12 measured cases on GaN and SiC, ten of this method's conduction edges were within about 0.8 eV, as often high as low. MgO's was about 3 eV too low, and that of an oxide of Al and Ti 1.5 eV too high. So a change in the barrier for electrons between insulators was no better than predicting none.", "caveats": ["By our own rule, a cell is partly crystallised if its cations' strongest Bragg peak is over half a perfect crystal's. Glassy ones have 0.15 to 0.4 of it, and some lie between.", "The hybrid's gaps of these glasses can miss those of real films by about 2 eV either way. Silica's is 9.9 eV against a measured 8.9 (Afanas'ev and Stesmans, 2000), and MgO's barriers on GaN are 2.3 eV for holes and 0.1 for electrons, against a measured 1.2 and 2.8 (Supardan and colleagues, 2019)."], "quench_ps": 14.7, "partly_crystallised": false, "density_g_cm3": 1.945, "optical_permittivity_zz": 2.167, "gap_ev": {"r2scan": 4.719, "hse06": 5.676, "dielectric_dependent_pbe0": 8.402, "dielectric_dependent_pbe0_with_vibrations": 8.383}, "cations": {"B": {"anions_around": 2.868, "median_bond_angstrom": 1.367}, "Ca": {"anions_around": 5.938, "median_bond_angstrom": 2.358}}, "largest_force_left_ev_angstrom": 0.02, "structure_from_learned_potential": {"lattice_angstrom": [[12.39, 0.0, 0.0], [0.0, 12.39, 0.0], [0.0, 0.0, 12.39]], "sites_fractional": [["Ca", 0.9703, 0.2991, 0.0445], ["O", 0.3514, 0.8396, 0.7766], ["O", 0.0964, 0.9954, 0.573], ["O", 0.6411, 0.8652, 0.0122], ["O", 0.5218, 0.6952, 0.7251], ["O", 0.3906, 0.4971, 0.1743], ["O", 0.1397, 0.2941, 0.5521], ["B", 0.3257, 0.4979, 0.4525], ["O", 0.0053, 0.1947, 0.7184], ["Ca", 0.3484, 0.6215, 0.0491], ["O", 0.6799, 0.6505, 0.1845], ["O", 0.5284, 0.9155, 0.7899], ["O", 0.5258, 0.7607, 0.2003], ["O", 0.2948, 0.161, 0.1983], ["B", 0.7946, 0.9598, 0.4922], ["O", 0.5732, 0.2071, 0.9163], ["B", 0.9567, 0.7571, 0.4438], ["B", 0.3132, 0.2196, 0.1057], ["Ca", 0.5943, 0.0257, 0.9284], ["Ca", 0.5479, 0.4953, 0.2856], ["O", 0.9305, 0.4381, 0.3403], ["B", 0.1706, 0.0014, 0.6545], ["Ca", 0.9158, 0.0323, 0.0107], ["B", 0.9721, 0.1451, 0.809], ["B", 0.0483, 0.1885, 0.2197], ["Ca", 0.6546, 0.8393, 0.665], ["B", 0.6525, 0.1815, 0.1318], ["Ca", 0.5485, 0.7573, 0.9015], ["O", 0.4636, 0.9978, 0.3877], ["B", 0.3671, 0.8539, 0.5533], ["B", 0.7066, 0.4584, 0.4523], ["B", 0.8231, 0.0041, 0.8007], ["Ca", 0.9752, 0.7538, 0.0255], ["O", 0.713, 0.5374, 0.3791], ["Ca", 0.156, 0.8291, 0.4998], ["Ca", 0.1777, 0.25, 0.7228], ["B", 0.3906, 0.8838, 0.0552], ["O", 0.2012, 0.8766, 0.8861], ["O", 0.3964, 0.9868, 0.0047], ["O", 0.3321, 0.1672, 0.0118], ["B", 0.5307, 0.0702, 0.3399], ["O", 0.4291, 0.4513, 0.4567], ["B", 0.8803, 0.3701, 0.4136], ["O", 0.321, 0.758, 0.5631], ["Ca", 0.695, 0.5352, 0.0144], ["O", 0.6681, 0.072, 0.1149], ["B", 0.5579, 0.6452, 0.6337], ["O", 0.7207, 0.8884, 0.4891], ["O", 0.4971, 0.6457, 0.3793], ["O", 0.1242, 0.1401, 0.2899], ["B", 0.3813, 0.3908, 0.1776], ["B", 0.0207, 0.3495, 0.3395], ["O", 0.4918, 0.5531, 0.6062], ["B", 0.5122, 0.484, 0.5219], ["B", 0.2315, 0.1234, 0.2812], ["O", 0.9244, 0.7652, 0.8316], ["O", 0.2462, 0.4482, 0.5079], ["O", 0.056, 0.913, 0.0044], ["O", 0.711, 0.9025, 0.1878], ["B", 0.3932, 0.6592, 0.3581], ["O", 0.2917, 0.3647, 0.8123], ["O", 0.6105, 0.4374, 0.5055], ["B", 0.5997, 0.3045, 0.9141], ["B", 0.1509, 0.9384, 0.9647], ["O", 0.5525, 0.2181, 0.1598], ["O", 0.8694, 0.0273, 0.4958], ["O", 0.7659, 0.0423, 0.8829], ["O", 0.6358, 0.6827, 0.5698], ["B", 0.3296, 0.4489, 0.8514], ["B", 0.4986, 0.2423, 0.2525], ["Ca", 0.3462, 0.6448, 0.7034], ["O", 0.0393, 0.7681, 0.3608], ["O", 0.3914, 0.7917, 0.0019], ["O", 0.6635, 0.4173, 0.1747], ["O", 0.8742, 0.5948, 0.9783], ["B", 0.1652, 0.6557, 0.8818], ["O", 0.365, 0.5405, 0.8815], ["O", 0.1802, 0.6553, 0.7814], ["B", 0.1645, 0.3715, 0.482], ["O", 0.5014, 0.1769, 0.3405], ["B", 0.7305, 0.8718, 0.0743], ["O", 0.0098, 0.4481, 0.94], ["O", 0.3213, 0.3299, 0.1066], ["B", 0.3549, 0.0001, 0.4064], ["O", 0.937, 0.0334, 0.7973], ["O", 0.155, 0.6566, 0.9834], ["O", 0.3181, 0.9221, 0.4762], ["Ca", 0.6681, 0.7232, 0.3911], ["O", 0.6266, 0.4026, 0.9141], ["B", 0.7431, 0.3584, 0.1317], ["O", 0.7868, 0.3821, 0.4692], ["O", 0.9488, 0.2831, 0.4182], ["B", 0.5863, 0.6858, 0.1406], ["O", 0.4477, 0.8974, 0.618], ["O", 0.2066, 0.029, 0.0002], ["B", 0.9416, 0.5199, 0.9578], ["O", 0.9744, 0.183, 0.9106], ["O", 0.7954, 0.9327, 0.7219], ["O", 0.7398, 0.2453, 0.1176], ["O", 0.8729, 0.7197, 0.3755], ["O", 0.9545, 0.6833, 0.1973], ["O", 0.279, 0.0634, 0.3613], ["O", 0.4403, 0.3355, 0.2586], ["O", 0.5459, 0.6396, 0.0479], ["O", 0.2253, 0.0802, 0.6989], ["B", 0.3113, 0.0578, 0.0044], ["B", 0.4238, 0.7963, 0.2196], ["O", 0.7248, 0.7226, 0.8297], ["B", 0.4433, 0.8874, 0.7304], ["B", 0.6664, 0.999, 0.2016], ["O", 0.8339, 0.8622, 0.0455], ["B", 0.2452, 0.8721, 0.7878], ["O", 0.311, 0.5921, 0.3973], ["O", 0.9993, 0.1388, 0.1394], ["O", 0.0275, 0.2985, 0.2351], ["Ca", 0.0067, 0.1551, 0.5384], ["O", 0.1189, 0.386, 0.3819], ["O", 0.3856, 0.8873, 0.168], ["Ca", 0.972, 0.8856, 0.6903], ["O", 0.9744, 0.7767, 0.5449], ["Ca", 0.8275, 0.5459, 0.2326], ["B", 0.9582, 0.7231, 0.2935], ["O", 0.182, 0.8903, 0.6973], ["O", 0.625, 0.0333, 0.2985], ["B", 0.8239, 0.7461, 0.8336], ["O", 0.3557, 0.7418, 0.2885], ["O", 0.8324, 0.41, 0.095]]}, "structure_after_r2scan": {"lattice_angstrom": [[11.815, 0.167, 0.09], [0.167, 12.775, -0.021], [0.09, -0.021, 12.561]], "sites_fractional": [["Ca", 0.9512, 0.2754, 0.0362], ["O", 0.3385, 0.9303, 0.7943], ["O", 0.1083, 0.0326, 0.5343], ["O", 0.6212, 0.8574, 0.0299], ["O", 0.5112, 0.7061, 0.7283], ["O", 0.3897, 0.4874, 0.1481], ["O", 0.1132, 0.3082, 0.5492], ["B", 0.3236, 0.4989, 0.4599], ["O", 0.9825, 0.1963, 0.721], ["Ca", 0.3442, 0.6132, 0.0274], ["O", 0.6606, 0.6122, 0.1547], ["O", 0.5374, 0.9245, 0.7995], ["O", 0.4748, 0.6871, 0.1775], ["O", 0.3149, 0.1663, 0.2003], ["B", 0.7791, 0.9683, 0.4884], ["O", 0.5847, 0.1974, 0.9269], ["B", 0.9728, 0.765, 0.4603], ["B", 0.3284, 0.21, 0.1012], ["Ca", 0.589, 0.0214, 0.945], ["Ca", 0.5456, 0.5045, 0.2778], ["O", 0.9426, 0.424, 0.316], ["B", 0.1697, 0.0334, 0.6235], ["Ca", 0.8955, 0.0188, 0.0227], ["B", 0.9539, 0.1323, 0.8019], ["B", 0.0524, 0.1719, 0.2045], ["Ca", 0.65, 0.8486, 0.6609], ["B", 0.6644, 0.1743, 0.1334], ["Ca", 0.5501, 0.7634, 0.8978], ["O", 0.49, 0.0373, 0.4123], ["B", 0.377, 0.8751, 0.5609], ["B", 0.7173, 0.4671, 0.4446], ["B", 0.8235, 0.9766, 0.8014], ["Ca", 0.9746, 0.7512, 0.0529], ["O", 0.7227, 0.5442, 0.3724], ["Ca", 0.1648, 0.8703, 0.4751], ["Ca", 0.1562, 0.2636, 0.7151], ["B", 0.3895, 0.8673, 0.0591], ["O", 0.1452, 0.927, 0.8458], ["O", 0.4049, 0.974, 0.0284], ["O", 0.3323, 0.1476, 0.0133], ["B", 0.5563, 0.1024, 0.3547], ["O", 0.4342, 0.4577, 0.4658], ["B", 0.887, 0.3633, 0.3902], ["O", 0.33, 0.7824, 0.5648], ["Ca", 0.7063, 0.5302, 0.9775], ["O", 0.6873, 0.0665, 0.12], ["B", 0.5572, 0.6529, 0.6429], ["O", 0.7164, 0.8885, 0.4894], ["O", 0.5029, 0.6478, 0.3948], ["O", 0.1321, 0.1202, 0.2685], ["B", 0.3894, 0.3845, 0.1591], ["B", 0.0319, 0.3308, 0.3172], ["O", 0.4901, 0.5667, 0.6094], ["B", 0.5186, 0.4992, 0.5258], ["B", 0.246, 0.1206, 0.2739], ["O", 0.9331, 0.7432, 0.8594], ["O", 0.2372, 0.4429, 0.4969], ["O", 0.0465, 0.9042, 0.0064], ["O", 0.683, 0.901, 0.2045], ["B", 0.3924, 0.6652, 0.3831], ["O", 0.2809, 0.3679, 0.7984], ["O", 0.6255, 0.4599, 0.5129], ["B", 0.6005, 0.2936, 0.9194], ["B", 0.1341, 0.9438, 0.9561], ["O", 0.5577, 0.2069, 0.1622], ["O", 0.84, 0.0461, 0.4925], ["O", 0.7645, 0.0099, 0.8871], ["O", 0.6468, 0.6858, 0.5873], ["B", 0.3104, 0.4557, 0.8277], ["B", 0.5148, 0.2549, 0.2532], ["Ca", 0.3315, 0.6581, 0.689], ["O", 0.0444, 0.7767, 0.366], ["O", 0.3774, 0.7897, 0.9907], ["O", 0.678, 0.3865, 0.2201], ["O", 0.9067, 0.5818, 0.0149], ["B", 0.1536, 0.6878, 0.8741], ["O", 0.3367, 0.549, 0.8505], ["O", 0.1638, 0.7081, 0.776], ["B", 0.1577, 0.3655, 0.4715], ["O", 0.5278, 0.2067, 0.3495], ["B", 0.7102, 0.8638, 0.0948], ["O", 0.0314, 0.4262, 0.9624], ["O", 0.3417, 0.3151, 0.0892], ["B", 0.377, 0.0209, 0.4146], ["O", 0.9248, 0.0268, 0.77], ["O", 0.1497, 0.6679, 0.9725], ["O", 0.3416, 0.9409, 0.4784], ["Ca", 0.6798, 0.7154, 0.4164], ["O", 0.6186, 0.3901, 0.915], ["B", 0.7419, 0.3491, 0.1408], ["O", 0.7966, 0.3862, 0.4544], ["O", 0.9498, 0.2716, 0.3919], ["B", 0.5638, 0.6472, 0.1099], ["O", 0.4535, 0.9153, 0.6325], ["O", 0.2085, 0.0081, 0.0047], ["B", 0.9717, 0.5046, 0.9883], ["O", 0.9544, 0.1549, 0.9072], ["O", 0.805, 0.8887, 0.7416], ["O", 0.7502, 0.2395, 0.1142], ["O", 0.8828, 0.7151, 0.4099], ["O", 0.944, 0.6823, 0.2225], ["O", 0.2949, 0.0675, 0.357], ["O", 0.4474, 0.3429, 0.2483], ["O", 0.539, 0.6239, 0.0074], ["O", 0.2183, 0.1054, 0.6811], ["B", 0.3143, 0.0415, 0.0141], ["B", 0.406, 0.7649, 0.2216], ["O", 0.7329, 0.6806, 0.863], ["B", 0.4423, 0.9252, 0.743], ["B", 0.671, 0.0046, 0.2126], ["O", 0.8204, 0.8518, 0.0717], ["B", 0.2276, 0.9335, 0.7685], ["O", 0.3079, 0.5999, 0.4234], ["O", 0.9898, 0.1248, 0.1335], ["O", 0.0408, 0.2814, 0.2142], ["Ca", 0.9794, 0.1665, 0.5386], ["O", 0.1343, 0.358, 0.3643], ["O", 0.3826, 0.8562, 0.1697], ["Ca", 0.9998, 0.8557, 0.7253], ["O", 0.0003, 0.7951, 0.5549], ["Ca", 0.8296, 0.5347, 0.2163], ["B", 0.9569, 0.7206, 0.3169], ["O", 0.1851, 0.9248, 0.6663], ["O", 0.6501, 0.0597, 0.3049], ["B", 0.8305, 0.7188, 0.8578], ["O", 0.352, 0.7464, 0.3169], ["O", 0.8127, 0.4076, 0.08]]}, "run_times": ["r²SCAN and HSE06 on the channel's crystal in our DFT code (8 atoms): 8 s on 16 vCPUs (Intel Xeon).", "melt, quench and vibrations of the glass with PET-MAD, 6 runs (127 atoms): 3,410 to 4,682 s each on 4 vCPUs (AMD EPYC).", "r²SCAN relaxation of the glass in our DFT code, 6 runs (127 atoms): 253 to 1,077 s each on 16 vCPUs (AMD EPYC, Intel Xeon).", "levels of the glass in our DFT code, once with HSE06 and twice with dielectric-dependent PBE0, 6 runs (127 atoms): 277 to 637 s each on 16 vCPUs (AMD EPYC, Intel Xeon).", "melt and quench of the insulator on the channel with PET-MAD, 10 runs (295 atoms): 788 to 1,996 s each on 16 vCPUs (AMD EPYC, Intel Xeon).", "r²SCAN relaxation of the stack in our DFT code, 10 runs (391 atoms): 202 to 588 s each on 16 vCPUs (AMD EPYC, Intel Xeon)."]}